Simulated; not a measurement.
{"formula": "Mg5Bi", "space_group": "Cmmm", "property": "plasma frequency and Fermi velocity", "method": {"name": "r²SCAN", "program": "The DFT code and BoltzTraP2 26.3.1", "known_error": "In our tests on 28 metals, its plasma frequencies missed the measured ones by 13% in the median and were mostly too high, most of all in the magnets Fe and FeSn, at 1.7 and 2.6 times the measured."}, "notes": ["BoltzTraP2 interpolated the bands from 1708 irreducible k-points. The sums over the Fermi surface are at 300 K, without spin–orbit coupling. The plasma frequency is Drude's, unscreened. All electrons are taken to have one mean free path λ, which isn't calculated. Correlations that make electrons heavier are left out."], "caution": "The crystal's structure or ground state is in some doubt; see the notes after the results.", "values": {"plasma_frequency_eV": 6.68, "rms_fermi_velocity_1e5_m_per_s": 10.1, "resistivity_times_mean_free_path_1e-16_ohm_m2": 11.5, "lowest_plasma_frequency_eV": 6.65, "highest_plasma_frequency_eV": 6.74, "resistivity_times_mean_free_path_along_best_axis_1e-16_ohm_m2": 11.4, "resistivity_times_mean_free_path_along_worst_axis_1e-16_ohm_m2": 11.6}, "structure": {"cell": {"a": 4.459, "b": 14.111, "c": 4.505}, "sites": [["Mg", "2a", 0, 0, 0], ["Mg", "4i", 0, 0.3278, 0], ["Mg", "4j", 0, 0.1698, 0.5], ["Bi", "2c", 0.5, 0, 0.5]], "relaxed_in": "r²SCAN", "starting_structure": "a calculated one from the Alexandria database"}, "ground_state": {"method": "r²SCAN", "program": "dft", "energy_above_hull_meV_per_atom": 74, "magnetic_order": "none"}, "notes_on_the_results": {"notes": ["The plasma frequency is 6.74 eV along c, 6.66 along a and 6.65 along b, with a root mean square of 6.68. On their own k-mesh, these sums have 0.40 states per eV and atom at the Fermi level.", "The resistivity times λ is 11.4 × 10⁻¹⁶ Ω m² along b, 11.6 along a and 11.6 along c, with a harmonic mean of 11.5.", "The remaining notes are on the crystal's structure and ground state.", "Learned potentials relaxed some other structures of this formula and put them higher, and DFT didn't calculate them, so one may still be lower."]}, "run_times": {"this_property": ["r²SCAN single point with band energies (6 atoms, 288 k-points, bands at 102 k-points): 11 s on 4 vCPUs (AMD EPYC).", "r²SCAN single point with band energies, 6 runs (6 atoms, 288 k-points): from 6 s (bands at 261 k-points) to 16 s (bands at 1,708 k-points) on 16 vCPUs, summing to 52 s.", "BoltzTraP2, band interpolation and Boltzmann transport, 4 runs (6 atoms, 5 bands): from 12 s (261 irreducible k-points) to 27 s (1,708 irreducible k-points) on 4 vCPUs (AMD EPYC), summing to 68 s.", "Together these used 19 vCPU-minutes."]}}